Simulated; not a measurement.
{"formula": "LiBiO2", "space_group": "Ibam", "property": "Seebeck coefficient against doping and temperature", "of": {"carriers": "electrons"}, "method": {"name": "Boltzmann equation at a constant relaxation time, on HSE06's bands with spin–orbit coupling, as our own script fitted them to its levels and r²SCAN's", "program": "The DFT code and BoltzTraP2 26.3.1", "known_error": "In our only tests with gaps over 1 eV in r²SCAN, on three oxides and TiCoSb, whose gaps reach 2.2 eV, it fell short of all 14 measured coefficients, typically by a third. Our checks add no k-points between the lines that a note describes, so a value can occasionally be off by several times what they show, above all where many bands cross near an edge, as in a supercell."}, "notes": ["Each mass is that of one parabolic band with as many electrons and the same conductivity or Seebeck coefficient.", "While one sign of carrier conducts, the coefficient depends on how the relaxation time changes with energy, and not on its length. The second set of values has scattering in proportion to the density of states, which in doped crystals missed measurements by more, nearly always falling short, and sometimes had the wrong sign.", "The highest power factor is sought among the dopings of 10¹⁷ to 10²¹ per cm³ that give the coefficient the carriers' own sign, and leave the Fermi level within 0.5 eV of the gap.", "Doping only moves the Fermi level in the static crystal's bands, which is crude at 10²¹ per cm³. Phonon drag and polarons are left out, and whether the crystal can be so doped or so heated isn't calculated.", "The remaining notes are on the crystal's structure and ground state.", "Without spin–orbit coupling, a wide gap in r²SCAN+rVV10 of an oxide of Bi is typically within about 10% of the measured edge of absorption.", "With spin–orbit coupling a gap in r²SCAN+rVV10 is usually too narrow, so it needn't be nearer the real one than the gap without."], "caution": "Some of these results are doubtful; see the notes after them.", "values": {"net_doping_per_cm3": [1e+18, 1e+19, 1e+20, 1e+21], "seebeck_coefficient_microvolt_per_K": {"300 K": [-560, -362, -165, -38], "600 K": [-631, -433, -237, -70], "900 K": [-674, -476, -279, -95]}, "seebeck_coefficient_with_scattering_by_density_of_states_microvolt_per_K": {"300 K": [-559, -360, -160, -33], "600 K": [-611, -413, -214, -59], "900 K": [-649, -450, -253, -78]}, "seebeck_coefficient_by_axis_microvolt_per_K": {"a": {"300 K": [-553, -354, -157, -34], "600 K": [-618, -420, -224, -64], "900 K": [-661, -463, -266, -90]}, "b": {"300 K": [null, null, null, null], "600 K": [null, null, null, null], "900 K": [null, null, null, null]}, "c": {"300 K": [-568, -369, -173, -40], "600 K": [-643, -444, -248, -74], "900 K": [-685, -487, -289, -97]}}, "conductivity_over_relaxation_time_1e18_per_ohm_m_s": {"300 K": [0.055, 0.55, 5.6, 65], "600 K": [0.058, 0.58, 5.9, 64], "900 K": [0.06, 0.6, 6.1, 63]}, "conductivity_over_relaxation_time_by_axis_1e18_per_ohm_m_s": {"a": {"300 K": [0.085, 0.85, 8.4, 76], "600 K": [0.082, 0.82, 8.2, 75], "900 K": [0.08, 0.8, 7.9, 74]}, "b": {"300 K": [null, null, null, null], "600 K": [null, null, null, null], "900 K": [null, null, null, null]}, "c": {"300 K": [0.081, 0.81, 8.5, 120], "600 K": [0.092, 0.92, 9.5, 120], "900 K": [0.1, 1.0, 10, 120]}}, "fermi_level_above_the_conduction_band_bottom_eV": {"300 K": [-0.12, -0.05, 0.02, 0.25], "600 K": [-0.27, -0.15, -0.01, 0.25], "900 K": [-0.44, -0.25, -0.06, 0.24]}, "conductivity_mass_in_electron_masses": {"300 K": [0.51, 0.51, 0.5, 0.43], "600 K": [0.48, 0.48, 0.48, 0.44], "900 K": [0.47, 0.47, 0.46, 0.45]}, "seebeck_mass_in_electron_masses": {"300 K": [1.7, 1.7, 1.5, 1.3], "600 K": [1.5, 1.4, 1.4, 1.2], "900 K": [1.4, 1.4, 1.3, 1.1]}, "highest_power_factor_over_relaxation_time_1e10_W_per_m_K2_s": {"300 K": 15, "600 K": 42, "900 K": 68}, "doping_at_that_power_factor_per_cm3": {"300 K": 1e+20, "600 K": 4e+20, "900 K": 5e+20}, "seebeck_coefficient_at_that_power_factor_microvolt_per_K": {"300 K": -162, "600 K": -133, "900 K": -153}, "gap_of_these_bands_eV": 2.98}, "structure": {"cell": {"a": 5.301, "b": 18.138, "c": 4.658}, "sites": [["Li", "8g", 0, 0.2488, 0.25], ["Bi", "8j", 0.2434, 0.0896, 0], ["O", "8j", 0.153, 0.9167, 0], ["O", "8j", 0.2462, 0.7021, 0]], "relaxed_in": "r²SCAN+rVV10", "starting_structure": "a calculated one from the Materials Project"}, "ground_state": {"method": "r²SCAN+rVV10", "program": "dft", "energy_above_hull_meV_per_atom": 0, "magnetic_order": "none"}, "notes_on_the_results": {"notes": ["The bands are r²SCAN's, corrected by a fit to HSE06's own levels at 39 k-points. Near the edges the fit misses a point that is left out of it by about 5 meV, on average.", "The bands have a gap of 2.98 eV, against a gap of 2.43 eV in r²SCAN with spin–orbit coupling.", "Within 0.3 eV of their bottom, the conduction bands have minima at a point near k = (0.5, 0.38, 0.33) (2 valleys) and at a point near k = (0.5, 0.01, 0.35) (2 valleys, 0.14 eV higher). Here k is in the reciprocal axes of the conventional cell. Valleys with a barrier of under 15 meV between them count as one. Where two bands cross, the interpolation can make the crossing look like a valley.", "The sums count the calculated bands' states within 1.2 eV of the band edges, with BoltzTraP2's limit on the Fermi function's argument (fd._FD_XMAX) set to 60. For the second set, our script finds the mean squared velocity at each energy in bins of 0.005 meV, on up to eight randomly shifted k-meshes.", "BoltzTraP2 interpolated the bands from 736 k-points that symmetry leaves distinct, and misses further points near the edges by about 1 meV. The crystal's lattice planes lie up to 9.1 Å apart, so each k-point near a band edge was put on a line of 16 across the zone, at right angles to those planes. As a check, the sums were repeated with lines of half as many, and with a Fourier series that is smoother from one line to the next, each time with other random shifts. That changes the given tables of Seebeck coefficients and conductivities by 5% or less, with a coefficient's size taken as at least 86 μV/K and at most 500. Any that it changes by over 5%, or doesn't give, is null, as is an axis's coefficient wherever its conductivity is. So is any mass or power factor that rests on one, or itself changes by over 10%, or whose best doping isn't settled. The values along an axis are null wherever it conducts under 2% as well as the best, since the fit's errors of a few meV can exceed the bands' own dispersion along it.", "The values without an axis are for grains of all orientations side by side. It can conduct under 5% as well along b as it does at best, so the coefficient there is of little use."]}, "run_times": {"this_property": ["r²SCAN single point, 2 runs (16 atoms): 13 s (48 k-points) and 17 s (160 k-points) on 4 vCPUs (AMD EPYC).", "r²SCAN single point with band energies (16 atoms, 48 k-points, bands at 80 k-points): 9 s on 16 vCPUs (AMD EPYC).", "r²SCAN single point with band energies, 3 runs (16 atoms, 48 k-points): from 10 s (bands at 15 k-points) to 23 s (bands at 40 k-points) on 4 vCPUs, summing to 49 s.", "r²SCAN+SOC single point with band energies, 6 runs (16 atoms, 48 k-points): from 8 s (bands at 9 k-points) to 24 s (bands at 83 k-points) on 16 vCPUs (AMD EPYC), summing to 90 s.", "Gaussian-process model of a hybrid's correction to the bands, 3 runs: 1 to 2 s each on 4 vCPUs (AMD EPYC), summing to 4 s.", "HSE06+SOC single point with band energies, 2 runs (16 atoms, 25 k-points, light settings): 64 s (bands at 12 k-points) and 95 s (bands at 18 k-points) on 16 vCPUs (AMD EPYC).", "r²SCAN+SOC single point with band energies, 4 runs (16 atoms, 48 k-points): from 32 s (bands at 122 k-points) to 1.7 min (bands at 123 k-points) on 16 vCPUs (Intel Xeon), summing to 5.0 min.", "BoltzTraP2, band interpolation and Boltzmann transport, 3 runs (16 atoms, 10 bands): from 10 s (391 irreducible k-points) to 17 s (736 irreducible k-points) on 4 vCPUs (AMD EPYC), summing to 41 s.", "BoltzTraP2, band interpolation and search for valleys (16 atoms, 10 bands, 253 irreducible k-points): 4 s on 4 vCPUs (AMD EPYC).", "Together these used 2.6 vCPU-hours."]}}